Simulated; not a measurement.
{"formula": "CsGdMnO3", "space_group": "Cmcm", "property": "Mössbauer parameters", "of": {"nucleus": "155Gd"}, "method": {"name": "r²SCAN", "program": "dft", "known_error": "In our tests its isomer shifts missed 17 measured ones by 0.02 mm/s on average, of a range of 0.7."}, "notes": ["The parameters are for atoms at rest. Velocities are for the γ ray of 86.5 keV. They are calculated without the U, on the structure and in the magnetic order that r²SCAN+U gave. The coupling is eQVzz, for the ground level's tabulated quadrupole moment Q of +1270 mb (Stone, IAEA, INDC(NDS)-0833, 2021).", "The isomer shift is against a source in SmPd₃, from the density at the nucleus by a straight line that is fitted to the measured shifts of 17 sites. Thirteen of those sites are in closely related silicides, and none is in an oxide. In our tests on three metals, Vzz was 0.4 to 1.6 times the measured one.", "Spin–orbit coupling is left out, which can move the gradients at and beside Gd. In our tests it moved some heavy elements' by next to nothing, and Bi's in Bi₂Se₃ by over half.", "The gradients are those of the magnetic state, whose order, uneven filling of the orbitals or slight distortion can give a site a gradient or an asymmetry that the structure's symmetry forbids.", "The remaining notes are on the crystal's structure and ground state.", "In our tests on oxides, the gap in r²SCAN with a U missed measured ones by 0.5 eV on average, and was about as often too wide as too narrow.", "r²SCAN+U can choose the wrong magnetic order, or give one to a crystal that really has none."], "values": {"sites": {"Gd": {"isomer_shift_mm_per_s": 0.51, "quadrupole_coupling_mm_per_s": 8.75, "Vzz_1e21_V_per_m2": 19.9, "asymmetry": 0.53, "Vzz_axis": "at 61° to its shortest bond (to O)"}}}, "structure": {"cell": {"a": 3.635, "b": 13.737, "c": 9.34}, "sites": [["Cs", "4c", 0, 0.29, 0.25], ["Gd", "4a", 0, 0, 0], ["Mn", "4c", 0, 0.567, 0.25], ["O", "4c", 0, 0.9802, 0.25], ["O", "8f", 0, 0.3978, 0.5469]], "relaxed_in": "r²SCAN+U (U = 1.7 eV on Mn)", "starting_structure": "a calculated one from the Open Quantum Materials Database"}, "ground_state": {"method": "r²SCAN+U", "program": "dft", "energy_above_hull_meV_per_atom": 54, "magnetic_order": "antiferromagnetic"}, "notes_on_the_results": {"notes": ["No hyperfine field is given, since in our tests at Eu and Gd its contact part was 3 to 8 times the whole measured field."]}, "run_times": {"this_property": ["r²SCAN single point (24 atoms, 20 k-points, spin-polarised): 27 s on 4 vCPUs (Intel Xeon).", "r²SCAN single point (24 atoms, 84 k-points, spin-polarised): 36 s on 16 vCPUs (Intel Xeon).", "r²SCAN single point with electric field gradients (24 atoms, 84 k-points, spin-polarised): 48 s on 16 vCPUs (Intel Xeon).", "Together these used 24 vCPU-minutes."]}}